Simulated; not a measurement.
{"formula": "Cs5FeO4", "space_group": "P2_1/c", "property": "effective masses", "method": {"name": "r²SCAN+U+rVV10 without spin–orbit coupling or phonons, as the bare bands' conductivity masses, averaged over each edge's carriers at 300 K", "program": "The DFT code and BoltzTraP2 26.3.1"}, "notes": ["A carrier's mass is the harmonic mean over directions.", "The distance to the next band is the least at one k-point, among the states within 0.1 eV of the edge.", "The moments are held in their order, which a real crystal may have lost at 300 K. Another order, even of nearly the same energy, can halve or double a heavy mass.", "Values are capped at 50 mₑ. A heavier mass is only rough, and the interpolation's noise can make it far too light.", "These masses can depend strongly on the U, and with the same U two codes differed by a quarter in one of our tests. Real carriers in such a crystal may hop as small polarons, which are left out.", "The remaining notes are on the crystal's structure and ground state.", "In our tests on oxides, the gap in r²SCAN with a U missed measured ones by 0.5 eV on average, and was about as often too wide as too narrow.", "r²SCAN+U+rVV10 can choose the wrong magnetic order, or give one to a crystal that really has none."], "caution": "Some of these results are doubtful; see the notes after them.", "structure": {"cell": {"a": 8.736, "b": 10.64, "c": 11.118, "beta": 97.4}, "sites": [["Cs", "4e", 0.036, 0.1689, 0.0334], ["Cs", "4e", 0.1124, 0.0065, 0.3605], ["Cs", "4e", 0.2732, 0.6475, 0.2379], ["Cs", "4e", 0.3926, 0.5348, 0.6376], ["Cs", "4e", 0.4432, 0.1906, 0.5241], ["Fe", "4e", 0.2199, 0.1701, 0.7694], ["O", "4e", 0.0202, 0.2326, 0.7854], ["O", "4e", 0.2048, 0.0766, 0.6206], ["O", "4e", 0.2888, 0.0637, 0.9054], ["O", "4e", 0.363, 0.1969, 0.258]], "relaxed_in": "r²SCAN+U+rVV10 (U = 2.5 eV on Fe)", "starting_structure": "a calculated one from the Materials Project"}, "values": {"electron_mass_mₑ": 0.56, "electron_masses_by_direction_mₑ": {"at 18° from c": 0.55, "along b": 0.56, "at 18° from the normal to the bc plane": 0.58}, "electron_density_of_states_mass_mₑ": 0.54, "effective_density_of_conduction_states_at_300_K_per_cm3": 9.8e+18, "distance_to_the_next_conduction_band_of_its_spin_eV": 0.2, "hole_mass_mₑ": "over 50", "hole_masses_by_direction_mₑ": {"along b": "over 50", "at 5° from a": "over 50", "at 5° from the normal to the ab plane": "over 50"}, "hole_density_of_states_mass_mₑ": 18, "effective_density_of_valence_states_at_300_K_per_cm3": 2e+21, "distance_to_the_next_valence_band_of_its_spin_eV": 0.0}, "ground_state": {"method": "r²SCAN+U+rVV10", "program": "dft", "energy_above_hull_meV_per_atom": 0, "magnetic_order": "antiferromagnetic"}, "notes_on_the_results": {"notes": ["Holes: 54 mₑ along b, 90 at 5° from a and 150 at 5° from the normal to the ab plane, with a harmonic mean of 83. Their density-of-states mass, with all bands and valleys, is 18.2 mₑ. Two bands of one spin meet at the edge, to within 5 meV.", "The magnetic cell is twice as large as the crystal's primitive cell. That folds the bands, so the next band can be the same one, brought from another wavevector."], "on_the_method": {"known_error": "We have no test on magnets or on bands as narrow as its holes', whose masses depend strongly on the functional and the U, and whose real carriers often hop as small polarons."}}, "run_times": {"this_property": ["r²SCAN+U+rVV10 single point with band energies, 9 runs (80 atoms, 24 k-points, spin-polarised): from 59 s (bands at 1 k-point) to 15 min (bands at 160 k-points) on 16 vCPUs (AMD EPYC), summing to 79 min.", "BoltzTraP2, band interpolation and Boltzmann transport (80 atoms, 32 bands, 270 irreducible k-points): 7 s on 4 vCPUs (Intel Xeon).", "Together these used 21 vCPU-hours."]}}